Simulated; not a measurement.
{"formula": "BeGeN2", "space_group": "Pna2_1", "property": "Pockels effect", "method": {"name": "r²SCAN perturbation theory for χ⁽²⁾, the Raman tensors, the Born charges and the vibrations at Γ, in a clamped cell at 0 K and at low optical frequency", "program": "The DFT code, with our own scripts for combining those by Veithen, Gonze and Ghosez's formula", "known_error": "In our tests on ten bulk crystals with gaps over 1.5 eV in r²SCAN, a main entry was typically 16% from the measured one and 0.6 to 1.3 times it, but three or four times off against films of AlN and GaN, and other entries were rougher."}, "notes": ["r is in Voigt's notation, with x, y and z along a, b and c. Symmetry gives the entries that aren't listed, and all change sign in the inverted crystal.", "Each largest value is over all polarisations of the light and directions of the field. The field's sense, which isn't given, is the one that makes r positive, and its parts' signs follow that.", "A field E changes the refractive index n by −n³rE/2.", "The remaining notes are on the crystal's structure and ground state.", "The gap in r²SCAN is typically 20 to 30% too narrow, by our tests."], "structure": {"cell": {"a": 5.144, "b": 5.906, "c": 4.837}, "sites": [["Be", "4a", 0.0803, 0.1251, 0], ["Ge", "4a", 0.09, 0.6245, -0.0002], ["N", "4a", 0.0739, 0.1171, 0.366], ["N", "4a", 0.0892, 0.6326, 0.3856]], "relaxed_in": "r²SCAN", "starting_structure": "a calculated one from the Materials Project"}, "values": {"largest_r_pm_per_V": 0.63, "largest_n3r_pm_per_V": 7.11, "largest_n3r_over_the_permittivity_along_the_field_pm_per_V": 0.73, "of_the_largest_r": {"light_polarised": "along c", "field": "along c", "electrons_part_pm_per_V": -0.49, "ions_part_pm_per_V": 1.12, "clamped_permittivity_along_the_field": 9.78, "vibrations_that_give_most": [{"frequency_cm-1": 677, "part_pm_per_V": 0.73, "kinetic_energy": "56% on Be and 43% on N"}, {"frequency_cm-1": 758, "part_pm_per_V": 0.36, "kinetic_energy": "93% on N"}, {"frequency_cm-1": 666, "part_pm_per_V": -0.16, "kinetic_energy": "98% on N"}]}, "r_pm_per_V": {"r33": 0.63, "r13": -0.22, "r23": -0.16, "r42": -0.03, "r51": 0.02}, "electrons_parts_pm_per_V": {"r33": -0.49, "r13": 0.34, "r23": 0.33, "r42": 0.31, "r51": 0.33}, "ions_parts_pm_per_V": {"r33": 1.12, "r13": -0.57, "r23": -0.48, "r42": -0.34, "r51": -0.32}, "refractive_indices_for_light_polarised": {"along a": 2.213, "along b": 2.196, "along c": 2.247}}, "ground_state": {"method": "r²SCAN", "program": "dft", "energy_above_hull_meV_per_atom": 0, "magnetic_order": "none"}, "notes_on_the_results": {"notes": ["The electrons' response keeps r²SCAN's own gap, which is about 4.1 eV on its k-mesh, though a mesh can miss the band edges. The cell is clamped, as above its acoustic resonances, so the part that a piezoelectric strain adds is left out.", "The product n³r is largest for about the same light and field as r.", "The ratio of n³r to the clamped permittivity along the field is largest for about the same light and field as r."]}, "run_times": {"this_property": ["r²SCAN DFPT Raman tensors and χ⁽²⁾ with their ground state (16 atoms, 36 k-points, 8×8×8 k-mesh for the field's response in a reduced basis): 11 min on 16 vCPUs (AMD EPYC).", "r²SCAN DFPT Γ-point phonons, permittivity and Born charges with their ground state (16 atoms, 72 k-points, 288-point k-mesh for the field's response in a reduced basis): 5.0 min on 16 vCPUs (AMD EPYC).", "Together these used 4.3 vCPU-hours."]}}